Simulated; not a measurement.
{"series": "Ions by the loss of H from SbH₃₋ₙFₙ, in the gas", "what_changes": "the number of H ligands that F replaces, n", "about": "These values are gathered from the members' own records, and the series may have further members that aren't given here. A pair of members is compared in the methods that have both. The methods disagree on it if two put it in opposite orders, each by more than any stated margin, and it's otherwise too close to tell if one is within that margin. Signs are counted likewise. A percentage is null where the mean size is within the margin. Agreement between methods doesn't show that they're right.", "quantities": [{"quantity": "the threshold at 0 K of dissociative attachment, with the electron on what is lost, in eV", "methods_and_checks": ["A threshold is the least energy that an electron has to bring for the parts at rest, with no barrier or resonance calculated, and a negative one means that the step gives out energy. Single points in PySCF, in a triple-zeta basis with diffuse functions (quadruple zeta for CCSD(T)), on ωB97X-D3(BJ) structures, with a shared spin–orbit shift and, unless the value is vertical, zero-point energy. A member may never have been made. Each ion has the lowest form that any start reached. Other isomers weren't searched for, and may lie lower. Thresholds of attachment aren't checked against measurements."], "members": [{"member": "e⁻ + SbH3 → SbH2 + H⁻", "ωB97M-V": 2.01, "PBE0-D3(BJ)": 2.13, "r²SCAN-D4": 2.05, "B2GP-PLYP-D3(BJ)": 2.19, "CCSD(T)": 2.05}, {"member": "e⁻ + SbH2F → SbHF + H⁻", "ωB97M-V": 1.95, "PBE0-D3(BJ)": 2.07, "r²SCAN-D4": 1.99, "B2GP-PLYP-D3(BJ)": 2.14, "CCSD(T)": 2.02}, {"member": "e⁻ + SbHF2 → SbF2 + H⁻", "ωB97M-V": 1.9, "PBE0-D3(BJ)": 2.01, "r²SCAN-D4": 1.95, "B2GP-PLYP-D3(BJ)": 2.1, "CCSD(T)": 2.0}], "agreement": {"margin": 0.05, "all methods": {"on_each_member's_sign": {"agree": 3, "disagree": 0}, "on_each_pair's_order": {"agree": 0, "disagree": 0, "too_close_to_tell": 3}}, "PBE0-D3(BJ) against ωB97M-V": {"on_each_member's_sign": {"agree": 3, "disagree": 0}, "on_each_pair's_order": {"agree": 2, "disagree": 0, "too_close_to_tell": 1}, "mean_difference": 0.117, "mean_absolute_difference_as_percent_of_the_mean_size": 6.0, "mean_absolute_difference_in_changes_between_members_as_percent_of_their_mean_size": 9.1}, "r²SCAN-D4 against ωB97M-V": {"on_each_member's_sign": {"agree": 3, "disagree": 0}, "on_each_pair's_order": {"agree": 2, "disagree": 0, "too_close_to_tell": 1}, "mean_difference": 0.0433, "mean_absolute_difference_as_percent_of_the_mean_size": 2.2, "mean_absolute_difference_in_changes_between_members_as_percent_of_their_mean_size": 9.1}, "B2GP-PLYP-D3(BJ) against ωB97M-V": {"on_each_member's_sign": {"agree": 3, "disagree": 0}, "on_each_pair's_order": {"agree": 1, "disagree": 0, "too_close_to_tell": 2}, "mean_difference": 0.19, "mean_absolute_difference_as_percent_of_the_mean_size": 9.7, "mean_absolute_difference_in_changes_between_members_as_percent_of_their_mean_size": 18.2}, "CCSD(T) against ωB97M-V": {"on_each_member's_sign": {"agree": 3, "disagree": 0}, "on_each_pair's_order": {"agree": 0, "disagree": 0, "too_close_to_tell": 3}, "mean_difference": 0.07, "mean_absolute_difference_as_percent_of_the_mean_size": 3.6, "mean_absolute_difference_in_changes_between_members_as_percent_of_their_mean_size": 54.5}}}, {"quantity": "the threshold at 0 K of dissociative ionisation, in eV", "methods_and_checks": ["A threshold is the least energy that an electron has to bring for the parts at rest, with no barrier or resonance calculated, and a negative one means that the step gives out energy. Single points in PySCF, in a triple-zeta basis with diffuse functions (quadruple zeta for CCSD(T)), on ωB97X-D3(BJ) structures, with a shared spin–orbit shift and, unless the value is vertical, zero-point energy. A member may never have been made. Each ion has the lowest form that any start reached. Other isomers weren't searched for, and may lie lower. The check that follows covers only the members that are marked as within it. On 16 measured thresholds of dissociative ionisation (of halomethanes, three hydrides and three carbonyls), ωB97M-V is off by a mean of 0.25 eV (2.1%), which passes the limit of 3% that was set beforehand, as do its trends."], "members": [{"member": "e⁻ + SbH3 → SbH2⁺ + H + 2 e⁻", "ωB97M-V": 11.41, "PBE0-D3(BJ)": 11.45, "r²SCAN-D4": 11.6, "B2GP-PLYP-D3(BJ)": 11.31, "CCSD(T)": 11.37}, {"member": "e⁻ + SbH2F → SbHF⁺ + H + 2 e⁻", "ωB97M-V": 11.38, "PBE0-D3(BJ)": 11.38, "r²SCAN-D4": 11.47, "B2GP-PLYP-D3(BJ)": 11.29, "CCSD(T)": 11.36}, {"member": "e⁻ + SbHF2 → SbF2⁺ + H + 2 e⁻", "ωB97M-V": 11.32, "PBE0-D3(BJ)": 11.3, "r²SCAN-D4": 11.33, "B2GP-PLYP-D3(BJ)": 11.23, "CCSD(T)": 11.31}], "agreement": {"margin": 0.05, "all methods": {"on_each_member's_sign": {"agree": 3, "disagree": 0}, "on_each_pair's_order": {"agree": 1, "disagree": 0, "too_close_to_tell": 2}}, "PBE0-D3(BJ) against ωB97M-V": {"on_each_member's_sign": {"agree": 3, "disagree": 0}, "on_each_pair's_order": {"agree": 2, "disagree": 0, "too_close_to_tell": 1}, "mean_difference": 0.00667, "mean_absolute_difference_as_percent_of_the_mean_size": 0.2, "mean_absolute_difference_in_changes_between_members_as_percent_of_their_mean_size": 66.7}, "r²SCAN-D4 against ωB97M-V": {"on_each_member's_sign": {"agree": 3, "disagree": 0}, "on_each_pair's_order": {"agree": 2, "disagree": 0, "too_close_to_tell": 1}, "mean_difference": 0.0967, "mean_absolute_difference_as_percent_of_the_mean_size": 0.9, "mean_absolute_difference_in_changes_between_members_as_percent_of_their_mean_size": 200.0}, "B2GP-PLYP-D3(BJ) against ωB97M-V": {"on_each_member's_sign": {"agree": 3, "disagree": 0}, "on_each_pair's_order": {"agree": 2, "disagree": 0, "too_close_to_tell": 1}, "mean_difference": -0.0933, "mean_absolute_difference_as_percent_of_the_mean_size": 0.8, "mean_absolute_difference_in_changes_between_members_as_percent_of_their_mean_size": 11.1}, "CCSD(T) against ωB97M-V": {"on_each_member's_sign": {"agree": 3, "disagree": 0}, "on_each_pair's_order": {"agree": 1, "disagree": 0, "too_close_to_tell": 2}, "mean_difference": -0.0233, "mean_absolute_difference_as_percent_of_the_mean_size": 0.2, "mean_absolute_difference_in_changes_between_members_as_percent_of_their_mean_size": 33.3}}}, {"quantity": "the threshold at 0 K of dissociative attachment, with the electron on what remains, in eV", "methods_and_checks": ["A threshold is the least energy that an electron has to bring for the parts at rest, with no barrier or resonance calculated, and a negative one means that the step gives out energy. Single points in PySCF, in a triple-zeta basis with diffuse functions (quadruple zeta for CCSD(T)), on ωB97X-D3(BJ) structures, with a shared spin–orbit shift and, unless the value is vertical, zero-point energy. A member may never have been made. Each ion has the lowest form that any start reached. Other isomers weren't searched for, and may lie lower. Thresholds of attachment aren't checked against measurements."], "members": [{"member": "e⁻ + SbH3 → SbH2⁻ + H", "ωB97M-V": 1.46, "PBE0-D3(BJ)": 1.41, "r²SCAN-D4": 1.45, "B2GP-PLYP-D3(BJ)": 1.46, "CCSD(T)": 1.44}, {"member": "e⁻ + SbH2F → SbHF⁻ + H", "ωB97M-V": 1.33, "PBE0-D3(BJ)": 1.3, "r²SCAN-D4": 1.37, "B2GP-PLYP-D3(BJ)": 1.33, "CCSD(T)": 1.35}, {"member": "e⁻ + SbHF2 → SbF2⁻ + H", "ωB97M-V": 1.26, "PBE0-D3(BJ)": 1.26, "r²SCAN-D4": 1.36, "B2GP-PLYP-D3(BJ)": 1.27, "CCSD(T)": 1.32}], "agreement": {"margin": 0.05, "all methods": {"on_each_member's_sign": {"agree": 3, "disagree": 0}, "on_each_pair's_order": {"agree": 2, "disagree": 0, "too_close_to_tell": 1}}, "PBE0-D3(BJ) against ωB97M-V": {"on_each_member's_sign": {"agree": 3, "disagree": 0}, "on_each_pair's_order": {"agree": 2, "disagree": 0, "too_close_to_tell": 1}, "mean_difference": -0.0267, "mean_absolute_difference_as_percent_of_the_mean_size": 2.0, "mean_absolute_difference_in_changes_between_members_as_percent_of_their_mean_size": 25.0}, "r²SCAN-D4 against ωB97M-V": {"on_each_member's_sign": {"agree": 3, "disagree": 0}, "on_each_pair's_order": {"agree": 2, "disagree": 0, "too_close_to_tell": 1}, "mean_difference": 0.0433, "mean_absolute_difference_as_percent_of_the_mean_size": 3.7, "mean_absolute_difference_in_changes_between_members_as_percent_of_their_mean_size": 55.0}, "B2GP-PLYP-D3(BJ) against ωB97M-V": {"on_each_member's_sign": {"agree": 3, "disagree": 0}, "on_each_pair's_order": {"agree": 3, "disagree": 0}, "mean_difference": 0.00333, "mean_absolute_difference_as_percent_of_the_mean_size": 0.2, "mean_absolute_difference_in_changes_between_members_as_percent_of_their_mean_size": 5.0}, "CCSD(T) against ωB97M-V": {"on_each_member's_sign": {"agree": 3, "disagree": 0}, "on_each_pair's_order": {"agree": 2, "disagree": 0, "too_close_to_tell": 1}, "mean_difference": 0.02, "mean_absolute_difference_as_percent_of_the_mean_size": 2.5, "mean_absolute_difference_in_changes_between_members_as_percent_of_their_mean_size": 40.0}}}]}